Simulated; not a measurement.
{"formula": "Y3C2", "space_group": "R-3c", "property": "Bader charges", "method": {"name": "r²SCAN, with Bader's analysis of the density", "program": "our DFT code", "known_error": "In our tests on over 100 crystals, our DFT code's and VASP's mean charges of an element differed by 0.01 e in the median, and by about 0.3 e at most, in perchlorates, where our DFT code's match a calculation with all the electrons."}, "notes": ["A Bader charge is not an oxidation state: in a salt it's usually smaller, and in an alloy it also counts how the atoms share the space.", "Our own script averages the atoms' charges, and gives any maximum of the density on a bond between two like atoms of a non-metal or metalloid to those atoms.", "Electrons between the atoms, as in an electride, count as an atom's unless the density has a maximum there."], "caution": "The crystal's structure or ground state is in some doubt; see the notes after the results.", "values": {"mean_charges_e": {"Y": 1.63, "C": -2.44}, "mean_basin_volumes_Å3": {"Y": 17.2, "C": 23.4}}, "structure": {"cell": {"a": 6.195, "c": 17.762}, "sites": [["Y", "18e", 0.3127, 0, 0.25], ["C", "12c", 0, 0, 0.1561]], "relaxed_in": "r²SCAN", "starting_structure": "a calculated one from the Alexandria database"}, "ground_state": {"method": "r²SCAN", "program": "our DFT code", "energy_above_hull_meV_per_atom": 97, "magnetic_order": "ferromagnetic"}, "notes_on_the_results": {"notes": ["The remaining notes are on the crystal's structure and ground state.", "Another structure of this formula, one from Alexandria in space group P-3m1, lies 87 meV per atom below the crystal.", "DFT often gives a metal weak moments that the real one lacks, so this one's may not be real."]}, "run_times": {"this_property": ["Our DFT code, r²SCAN single point with Bader charges (10 atoms, 448 k-points, spin-polarised): 24 s on 16 vCPUs (AMD EPYC)."]}}